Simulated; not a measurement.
{"formula": "La2MnRhSi4", "space_group": "Amm2", "property": "orbital make-up of the electronic states", "method": {"name": "r²SCAN, with Löwdin's projections of the states", "program": "our DFT code", "known_error": "In our tests on 61 crystals, our DFT code and VASP agreed within 0.05 eV on a centre and 1 point on a share nine times in ten, but another choice of orbitals often changes a share by 10 to 60% of itself, and typically moves a centre by 0.1 eV, or by 0.3 for an early metal's d and 0.7 for a metal's p."}, "notes": ["Our DFT code projects the states on free atoms' orbitals, made orthogonal by Löwdin's method, and our own script averages over energy, so counts and shares are approximate.", "A shell's centre is the mean energy of the middle 80% of its filled states, over all its element's atoms, and its marks are the means around their 10% and 90% points. Its count includes its share of the bonds, so a formally empty shell has one too.", "Energies are from the Fermi level, and states are counted down to −12 eV, or −17 for La 5d and Si 3p. A shell may have gaps between its marks, so its centre is a mean and needn't be a level. Weight in a distant band can pull a mark far out, and the centre too.", "Densities of states are of both spins, and are converged to about 5%, except beside narrow peaks and in dips. Those at the Fermi level are averaged over about 0.1 eV, so beside a steep edge they take in its tail.", "The rest of the states lies in shells that aren't named, such as most elements' outer s, or in no orbital, as between the atoms. Most metals' empty p shells aren't projected on, so their neighbours' counts and shares take in part of that weight.", "The d shell of La is wide enough to take in part of the neighbours' states, so its weight in the filled states and at the Fermi level can be too high.", "The f shell of La is empty in the free atom, so its count is mixed in from other states, and its weight in the filled states and at the Fermi level depends much on the projection.", "The remaining notes are on the crystal's structure and ground state.", "r²SCAN can give a metal moments that are too large, or that the real one lacks, and can choose the wrong order."], "structure": {"cell": {"a": 4.139, "b": 4.239, "c": 17.456}, "sites": [["La", "2a", 0, 0, 0], ["La", "2b", 0.5, 0, 0.2029], ["Mn", "2a", 0, 0, 0.3501], ["Rh", "2b", 0.5, 0, 0.853], ["Si", "2a", 0, 0, 0.6362], ["Si", "2a", 0, 0, 0.7774], ["Si", "2b", 0.5, 0, 0.4256], ["Si", "2b", 0.5, 0, 0.5655]], "relaxed_in": "r²SCAN", "starting_structure": "a calculated one from the Open Quantum Materials Database"}, "values": {"filled_shells": {"La 5d": {"electrons_per_atom": 2.3, "centre_eV": -2.74, "lower_mark_eV": -8.2, "upper_mark_eV": -0.6}, "La 4f": {"electrons_per_atom": 0.2, "centre_eV": -1.98, "lower_mark_eV": -5.8, "upper_mark_eV": -0.2}, "Mn 3d": {"electrons_per_atom": 5.6, "centre_eV": -3.03, "lower_mark_eV": -4.6, "upper_mark_eV": -1.0}, "Rh 4d": {"electrons_per_atom": 8.4, "centre_eV": -2.99, "lower_mark_eV": -4.8, "upper_mark_eV": -1.2}, "Si 3p": {"electrons_per_atom": 2.9, "centre_eV": -3.51, "lower_mark_eV": -7.2, "upper_mark_eV": -1.1}}, "states_at_the_fermi_level_per_eV_per_atom": 0.43, "mean_states_per_eV_per_atom_in_ranges_from_the_fermi_level": {"−1.5 to 0 eV": 0.49, "−0.3 to 0 eV": 0.44, "0 to 0.3 eV": 0.49, "0 to 1.5 eV": 0.59}, "shares_at_the_fermi_level_percent": {"La 5d": 28, "Si 3p": 25, "Rh 4d": 16, "Mn 3d": 15, "La 4f": 5, "the rest": 11}, "states_at_the_fermi_level_per_eV_per_atom_of_its_element": {"La 5d": 0.48, "La 4f": 0.094, "Mn 3d": 0.52, "Rh 4d": 0.53, "Si 3p": 0.21}}, "ground_state": {"method": "r²SCAN", "program": "our DFT code", "energy_above_hull_meV_per_atom": 16, "magnetic_order": "antiferromagnetic"}, "notes_on_the_results": {"notes": ["Within 1.5 eV of the Fermi level the density of states, per eV and atom and averaged over about 0.1 eV, is highest (0.79) at the upper end of that range. Within 1.5 eV of the Fermi level it is lowest (0.24) at −0.45 eV."]}, "run_times": {"this_property": ["Our DFT code, r²SCAN single point with density of states (16 atoms, 180 k-points, 1,024-point k-mesh for the density of states, spin-polarised): 2.1 min on 16 vCPUs (AMD EPYC)."]}}